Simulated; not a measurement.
{"material": "amorphous SiO₂/largely crystalline HfO₂ with an oxide layer of 50% Gd and 50% Ge", "family": "dipole layers between amorphous silica and largely crystalline hafnia", "design": {"dopant": "Ge", "codopant": "Gd", "share": 50}, "added_cations_1e14_per_cm2": {"Gd": 3.63, "Ge": 3.63}, "method": "Learned potentials made this structure. NEP89 quenched the two films, and PET-MAD relaxed them, and then, with every mass set to 25 u, melted the middle of the stack at 5000 K, held it at 3200 K for 4.5 ps, cooled it to 1400 K in 9 ps and then to 100 K, and relaxed it. r²SCAN in VASP at 420 eV (PAW, Γ point, dipole correction) then relaxed it for up to 12 steps, towards 0.12 eV/Å. Atoms tagged 0 stayed where the potentials put them, and those tagged 2 moved as one body. A threshold shift is the vacuum step of a blank, which is the same stack with a layer of HfO₂, less this stack's. The learned potential is poor for open 4f shells, so it melted Y in place of Gd, and only the DFT relaxation tells the two apart. There Gd is trivalent, with its 4f electrons held in the core, so their levels are left out of the gap. Our DFT code has no PAW file of Eu, Gd or Yb with 4f in the core, so VASP calculated these cells. The undoped ones are our DFT code's.", "check_against_measurements": "This method missed its check: for six elements, differences between mean shifts were 0.32 V off, where 0.25 was allowed and predicting no change gives 0.44. That supports a large change's direction, and not its size. The other quantities are unchecked. Measured with Gd alone, in other stacks: about −0.35 V from a cap of unknown dose, though +0.11 V without the gate's silicon overlayer (Caraveo-Frescas et al., Applied Physics Letters, 2012). No measured shift was compared for Ge.", "limits": "There is no silicon channel, gate metal or fixed charge, and the layer was put at the interface by hand. The potentials have no explicit long-range electrostatics. PET-MAD's energies favour large dipoles more than r²SCAN's do, so it probably exaggerates differences between layers. The slab's free faces can set its gap. The melt's height is fixed by an assumed volume for each oxide, which the added thickness mostly repeats.", "note": "This is one small glass. Its step scatters from glass to glass by 0.6 to 1.2 V, depending on the layer, so only the mean of many is a prediction. A state's shares are of its weight inside VASP's PAW spheres, and another division would give other shares.", "zero_of_the_shifts": "The blank only adds HfO₂ to HfO₂, which should shift nothing, yet its vacuum step lies 0.26 ± 0.05 V from that of the stack with no layer, for an unknown cause. So the zero of these shifts is unsure by about that much, and those from the blank were mostly more negative than the measured ones.", "threshold_shift_of_all_cells_V": {"mean": -0.28, "standard_error": 0.069, "cells": 125, "mean_from_the_stack_with_no_layer": -0.024}, "r2SCAN": {"vacuum_step_hafnia_less_silica_eV": -1.172, "slab_gap_eV": 3.05, "highest_filled_state_shares": {"O": 0.98, "Si": 0.02, "Hf": 0.0, "Ge": 0.0, "Gd": 0.0}, "lowest_empty_state_shares": {"O": 0.46, "Si": 0.0, "Hf": 0.17, "Ge": 0.29, "Gd": 0.09}, "threshold_shift_V": 0.221, "largest_force_left_eV_per_angstrom": 0.083, "dopants": {"Gd": {"effective_coordination_number": 5.38, "oxygen_bond_angstrom": 2.297, "share_of_its_oxygens_on_Si": 0.2, "share_of_its_oxygens_on_Hf": 0.8}, "Ge": {"effective_coordination_number": 3.89, "oxygen_bond_angstrom": 1.754, "share_of_its_oxygens_on_Si": 0.15, "share_of_its_oxygens_on_Hf": 0.62}}, "Si_O_Si_bridges": 45, "oxygens_on_one_Si": 7, "O_O_bonds": 0}, "structure_from_the_learned_potentials": {"cell_angstrom": [10.5, 10.5, 29.0], "elements": "O O O O Si O O Si O O O Si O O Si O O Si O O O O O O O O O O Si O Si O Si O O Si O Si O O O O Si O Si O O Si O O Si Si Si O O Si O O O O O Si Si O Si Si O Si Si Si O O O O O O O O O O Hf Hf Hf Hf Hf O Hf O O Hf Hf O O O O O O O O Hf O O O Hf Hf O Hf O O Hf Hf O Hf O O Hf O O O O O O Hf O O Hf Hf Hf O O Hf Hf Hf O Hf O O O O O O O O O O O O Ge Gd O Ge O O Gd O O O Ge O O O O Gd O Gd Ge", "tags": "0100001010110000100011001011011001110111011010101010100011111110001101102121212122212111221212222211221212211112222121111221121121112222111112211111111111111111111111", "positions_angstrom": [[1.927, 1.31, 7.582], [10.373, 7.872, 9.858], [3.949, 4.829, 5.811], [0.362, 1.265, 5.461], [1.901, 1.433, 5.949], [4.692, 8.739, 5.327], [5.116, 2.289, 16.101], [2.369, 4.428, 5.941], [1.498, 1.174, 11.876], [0.579, 6.617, 7.385], [2.504, 7.236, 10.141], [6.654, 4.502, 13.184], [9.398, 4.539, 7.162], [5.057, 4.369, 8.012], [8.849, 8.543, 6.007], [2.846, 0.21, 5.435], [1.012, 9.338, 12.248], [0.757, 1.27, 8.698], [10.086, 7.746, 5.285], [2.122, 8.178, 5.806], [9.422, 0.377, 11.545], [1.772, 7.65, 14.205], [7.41, 8.107, 5.374], [7.438, 3.297, 8.387], [5.364, 2.71, 10.046], [5.612, 6.641, 6.62], [4.712, 7.916, 9.384], [5.656, 7.19, 11.406], [5.364, 5.053, 6.581], [0.607, 3.543, 12.26], [4.585, 2.792, 11.46], [6.166, 9.104, 7.445], [8.04, 3.655, 6.91], [3.038, 3.27, 11.258], [0.436, 5.368, 9.525], [8.879, 8.074, 9.211], [9.86, 1.13, 7.894], [0.476, 10.484, 11.249], [4.503, 1.229, 11.942], [0.89, 2.536, 9.73], [2.357, 2.89, 5.387], [8.234, 9.445, 9.786], [2.144, 6.555, 13.048], [6.804, 4.389, 6.1], [1.507, 2.73, 11.221], [1.598, 4.3, 7.396], [4.07, 9.228, 11.591], [5.981, 8.136, 6.137], [6.673, 10.367, 11.717], [1.528, 5.65, 5.186], [5.132, 10.405, 11.174], [9.491, 1.085, 6.307], [6.084, 3.822, 9.123], [8.904, 10.156, 5.855], [3.611, 9.394, 7.633], [0.962, 7.053, 5.868], [5.348, 3.773, 12.516], [7.978, 6.885, 9.861], [0.838, 6.512, 11.995], [0.857, 10.47, 9.68], [6.346, 5.023, 10.108], [8.16, 9.792, 11.381], [6.874, 6.304, 10.906], [8.875, 8.168, 7.581], [4.966, 9.235, 8.524], [0.256, 5.11, 7.9], [7.44, 5.601, 12.296], [0.976, 6.75, 10.313], [3.306, 9.262, 6.033], [4.066, 7.63, 10.924], [5.177, 10.484, 9.549], [8.444, 2.309, 6.087], [2.499, 6.545, 23.752], [1.452, 3.942, 16.268], [2.495, 1.296, 23.755], [1.684, 8.31, 16.773], [5.997, 8.985, 23.81], [9.62, 5.598, 20.176], [4.244, 1.336, 21.8], [2.664, 0.255, 19.985], [9.498, 5.174, 22.28], [4.247, 2.589, 23.384], [0.748, 7.838, 23.382], [9.993, 4.074, 17.105], [7.746, 7.838, 23.382], [1.428, 0.386, 17.575], [0.993, 6.395, 19.579], [9.344, 0.138, 20.129], [7.746, 1.338, 21.8], [0.747, 2.588, 23.383], [2.713, 9.226, 18.244], [2.498, 8.986, 23.814], [3.924, 6.607, 15.586], [0.749, 4.059, 21.994], [0.743, 1.337, 21.798], [2.498, 3.737, 23.812], [9.496, 6.542, 23.752], [7.744, 6.588, 21.798], [5.91, 5.154, 20.018], [10.292, 9.827, 16.67], [5.995, 6.545, 23.752], [9.497, 3.734, 23.806], [2.373, 5.095, 20.218], [2.5, 10.424, 22.285], [7.744, 0.472, 19.012], [5.997, 1.296, 23.755], [5.997, 5.174, 22.281], [8.31, 5.368, 17.822], [6.596, 7.23, 16.538], [9.05, 7.021, 16.761], [4.424, 1.213, 19.607], [7.747, 9.311, 21.994], [5.997, 10.425, 22.285], [9.498, 8.982, 23.806], [5.998, 3.736, 23.809], [7.727, 5.955, 19.695], [4.245, 6.586, 21.795], [0.577, 10.187, 14.781], [6.754, 9.827, 17.503], [3.747, 2.966, 18.727], [10.433, 3.075, 18.623], [4.247, 4.059, 21.995], [4.247, 7.836, 23.382], [0.305, 5.929, 17.673], [5.425, 4.754, 17.299], [7.748, 2.589, 23.383], [2.146, 0.005, 13.708], [4.011, 4.912, 19.106], [4.247, 9.309, 21.996], [4.123, 0.359, 17.781], [1.001, 3.577, 14.207], [1.9, 6.378, 16.084], [9.499, 10.424, 22.283], [0.751, 9.31, 21.996], [2.498, 5.174, 22.282], [7.747, 4.061, 21.993], [5.99, 0.042, 20.086], [6.48, 2.166, 18.627], [2.863, 5.905, 17.891], [4.458, 8.137, 18.292], [1.784, 8.154, 19.586], [9.497, 1.292, 23.755], [0.746, 6.585, 21.798], [9.766, 8.37, 17.964], [7.482, 0.87, 14.881], [7.753, 3.35, 13.499], [6.259, 5.158, 14.633], [6.202, 3.135, 17.18], [5.645, 0.169, 15.743], [3.516, 6.781, 12.309], [6.121, 8.273, 17.984], [7.792, 3.294, 16.433], [9.108, 0.688, 17.539], [0.575, 1.257, 19.528], [3.636, 10.456, 15.013], [7.267, 7.773, 19.17], [9.861, 2.852, 15.22], [8.172, 2.415, 14.89], [10.163, 6.115, 15.326], [8.51, 8.558, 12.324], [2.151, 2.006, 14.376], [2.117, 5.235, 14.044], [10.091, 8.103, 13.639], [9.05, 8.613, 15.51], [2.873, 1.891, 16.538], [5.446, 5.975, 15.914]]}, "structure_after_r2SCAN": {"cell_angstrom": [10.5, 10.5, 29.0], "elements": "O O O O Si O O Si O O O Si O O Si O O Si O O O O O O O O O O Si O Si O Si O O Si O Si O O O O Si O Si O O Si O O Si Si Si O O Si O O O O O Si Si O Si Si O Si Si Si O O O O O O O O O O Hf Hf Hf Hf Hf O Hf O O Hf Hf O O O O O O O O Hf O O O Hf Hf O Hf O O Hf Hf O Hf O O Hf O O O O O O Hf O O Hf Hf Hf O O Hf Hf Hf O Hf O O O O O O O O O O O O Ge Gd O Ge O O Gd O O O Ge O O O O Gd O Gd Ge", "tags": "0100001010110000100011001011011001110111011010101010100011111110001101102121212122212111221212222211221212211112222121111221121121112222111112211111111111111111111111", "positions_angstrom": [[1.927, 1.31, 7.582], [10.377, 7.871, 9.853], [3.949, 4.829, 5.811], [0.362, 1.265, 5.461], [1.901, 1.433, 5.949], [4.692, 8.739, 5.327], [5.241, 2.036, 15.975], [2.369, 4.428, 5.941], [1.474, 1.123, 11.827], [0.579, 6.617, 7.385], [2.522, 7.271, 10.094], [6.698, 4.401, 13.116], [9.398, 4.539, 7.162], [5.057, 4.369, 8.012], [8.849, 8.543, 6.007], [2.846, 0.21, 5.435], [1.039, 9.266, 12.153], [0.757, 1.27, 8.698], [10.086, 7.746, 5.285], [2.122, 8.178, 5.806], [9.414, 0.294, 11.532], [1.918, 7.595, 14.075], [7.41, 8.107, 5.374], [7.438, 3.297, 8.387], [5.37, 2.683, 10.03], [5.612, 6.641, 6.62], [4.748, 7.892, 9.361], [5.752, 7.254, 11.387], [5.364, 5.053, 6.581], [0.591, 3.51, 12.22], [4.582, 2.749, 11.438], [6.166, 9.104, 7.445], [8.04, 3.655, 6.91], [3.033, 3.213, 11.243], [0.45, 5.368, 9.514], [8.88, 8.039, 9.201], [9.86, 1.13, 7.894], [0.466, 10.426, 11.2], [4.502, 1.188, 11.935], [0.877, 2.533, 9.714], [2.357, 2.89, 5.387], [8.187, 9.382, 9.788], [2.236, 6.461, 12.952], [6.804, 4.389, 6.1], [1.497, 2.69, 11.202], [1.598, 4.3, 7.396], [4.07, 9.177, 11.608], [5.981, 8.136, 6.137], [6.663, 10.311, 11.744], [1.528, 5.65, 5.186], [5.133, 10.361, 11.188], [9.491, 1.085, 6.307], [6.079, 3.815, 9.122], [8.904, 10.156, 5.855], [3.611, 9.394, 7.633], [0.962, 7.053, 5.868], [5.344, 3.72, 12.496], [8.021, 6.804, 9.822], [0.903, 6.456, 11.932], [0.853, 10.446, 9.638], [6.286, 5.028, 10.107], [8.142, 9.72, 11.384], [6.907, 6.282, 10.89], [8.875, 8.168, 7.581], [4.966, 9.235, 8.524], [0.256, 5.11, 7.9], [7.475, 5.521, 12.248], [1.005, 6.755, 10.272], [3.306, 9.262, 6.033], [4.113, 7.594, 10.888], [5.161, 10.464, 9.567], [8.444, 2.309, 6.087], [2.534, 6.267, 23.554], [1.45, 3.903, 16.132], [2.53, 1.018, 23.557], [1.715, 8.139, 16.652], [6.032, 8.707, 23.612], [9.644, 5.35, 19.992], [4.279, 1.057, 21.602], [2.71, 0.004, 19.824], [9.532, 4.896, 22.082], [4.282, 2.31, 23.186], [0.783, 7.559, 23.184], [9.995, 3.957, 16.969], [7.781, 7.56, 23.184], [1.477, 0.18, 17.436], [1.038, 6.139, 19.414], [9.401, -0.108, 19.985], [7.781, 1.06, 21.602], [0.782, 2.309, 23.185], [2.736, 9.015, 18.132], [2.533, 8.708, 23.616], [3.96, 6.41, 15.482], [0.784, 3.781, 21.796], [0.778, 1.059, 21.6], [2.532, 3.459, 23.614], [9.531, 6.264, 23.554], [7.779, 6.31, 21.599], [5.954, 4.913, 19.849], [10.298, 9.707, 16.561], [6.03, 6.266, 23.554], [9.532, 3.455, 23.607], [2.398, 4.816, 20.048], [2.534, 10.146, 22.087], [7.784, 0.301, 18.937], [6.032, 1.017, 23.557], [6.032, 4.896, 22.083], [8.328, 5.241, 17.634], [6.609, 7.114, 16.435], [9.093, 6.917, 16.633], [4.464, 0.982, 19.44], [7.782, 9.033, 21.796], [6.032, 10.146, 22.086], [9.533, 8.704, 23.608], [6.033, 3.458, 23.611], [7.756, 5.744, 19.526], [4.28, 6.307, 21.597], [0.625, 10.06, 14.689], [6.829, 9.678, 17.409], [3.788, 2.743, 18.579], [10.471, 2.973, 18.47], [4.282, 3.781, 21.797], [4.282, 7.558, 23.184], [0.304, 5.812, 17.518], [5.44, 4.544, 17.184], [7.782, 2.31, 23.185], [2.178, -0.119, 13.602], [4.044, 4.698, 18.966], [4.282, 9.031, 21.798], [4.177, 0.118, 17.647], [1.069, 3.477, 14.141], [1.944, 6.236, 15.97], [9.534, 10.146, 22.084], [0.786, 9.032, 21.798], [2.532, 4.896, 22.084], [7.782, 3.782, 21.795], [6.019, -0.2, 19.921], [6.519, 1.985, 18.547], [2.873, 5.709, 17.782], [4.481, 7.94, 18.174], [1.818, 7.892, 19.433], [9.532, 1.014, 23.557], [0.781, 6.307, 21.6], [9.787, 8.264, 17.841], [7.619, 0.699, 14.732], [7.763, 3.202, 13.373], [6.371, 5.022, 14.591], [6.258, 2.932, 17.078], [5.769, -0.1, 15.53], [3.603, 6.603, 12.168], [6.148, 8.137, 17.905], [7.849, 3.104, 16.334], [9.171, 0.578, 17.486], [0.594, 1.1, 19.34], [3.666, 10.345, 14.898], [7.297, 7.571, 19.064], [9.904, 2.767, 15.084], [8.231, 2.277, 14.757], [10.228, 6.085, 15.166], [8.48, 8.463, 12.296], [2.161, 1.872, 14.269], [2.16, 5.144, 13.932], [10.144, 7.973, 13.56], [9.05, 8.52, 15.415], [2.971, 1.659, 16.399], [5.493, 5.817, 15.844]]}, "run_times": ["melt and quench of 2 cells with the learned potential PET-MAD, 64 runs (166 atoms): 2,104 to 4,694 s each on 4 vCPUs (AMD EPYC, Intel Xeon).", "r²SCAN relaxation in VASP, 128 runs (166 atoms): 551 to 18,823 s each on 16 vCPUs (AMD EPYC, Intel Xeon).", "HSE06 single point in VASP, 4 runs (166 atoms): 1,430 to 2,333 s each on 16 vCPUs (AMD EPYC, Intel Xeon)."]}